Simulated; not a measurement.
{"formula": "BaNi2Sn2", "space_group": "P4/nmm", "property": "plasma frequency and Fermi velocity", "method": {"name": "r²SCAN", "program": "The DFT code and BoltzTraP2 26.3.1", "known_error": "In our tests on 28 metals, its plasma frequencies missed the measured ones by 13% in the median and were mostly too high, most of all in the magnets Fe and FeSn, at 1.7 and 2.6 times the measured."}, "notes": ["BoltzTraP2 interpolated the bands from 228 irreducible k-points. The sums over the Fermi surface are at 300 K, without spin–orbit coupling. The plasma frequency is Drude's, unscreened. All electrons are taken to have one mean free path λ, which isn't calculated. Correlations that make electrons heavier are left out."], "caution": "The crystal's structure or ground state is in some doubt; see the notes after the results.", "values": {"plasma_frequency_eV": 3.84, "rms_fermi_velocity_1e5_m_per_s": 4.41, "resistivity_times_mean_free_path_1e-16_ohm_m2": 15.6, "lowest_plasma_frequency_eV": 2.76, "highest_plasma_frequency_eV": 4.27, "resistivity_times_mean_free_path_along_best_axis_1e-16_ohm_m2": 12.3, "resistivity_times_mean_free_path_along_worst_axis_1e-16_ohm_m2": 34.0}, "structure": {"origin_choice": 2, "cell": {"a": 4.591, "c": 10.522}, "sites": [["Ba", "2c", 0.25, 0.25, 0.2441], ["Ni", "2a", 0.75, 0.25, 0], ["Ni", "2c", 0.25, 0.25, 0.6249], ["Sn", "2b", 0.75, 0.25, 0.5], ["Sn", "2c", 0.25, 0.25, 0.8869]], "relaxed_in": "r²SCAN", "starting_structure": "a calculated one from the Open Quantum Materials Database"}, "ground_state": {"method": "r²SCAN", "program": "dft", "energy_above_hull_meV_per_atom": 86, "magnetic_order": "none"}, "notes_on_the_results": {"notes": ["The plasma frequency is 4.27 eV in the ab plane and 2.76 along c, with a root mean square of 3.84. On their own k-mesh, these sums have 0.64 states per eV and atom at the Fermi level.", "The resistivity times λ is 12.3 × 10⁻¹⁶ Ω m² in the ab plane and 34.0 along c, with a harmonic mean of 15.6.", "The remaining notes are on the crystal's structure and ground state.", "Another structure of this formula, one built by analogy with a form of BaNi₂Si₂, in space group Cmcm, lies 50 meV per atom below the crystal."]}, "run_times": {"this_property": ["r²SCAN single point with band energies (10 atoms, 196 k-points, bands at 40 k-points): 20 s on 4 vCPUs (Intel Xeon).", "r²SCAN single point with band energies, 4 runs (10 atoms, 196 k-points): from 9 s (bands at 320 k-points) to 24 s (bands at 105 k-points) on 16 vCPUs, summing to 62 s.", "BoltzTraP2, band interpolation and Boltzmann transport, 3 runs (10 atoms, 8 bands): from 6 s (40 irreducible k-points) to 7 s (228 irreducible k-points) on 4 vCPUs (AMD EPYC), summing to 19 s.", "Together these used 19 vCPU-minutes."]}}